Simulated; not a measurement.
{"formula": "FeTiO3", "space_group": "Cmcm", "property": "magnetic ground state among collinear orders", "method": {"name": "r²SCAN+U (U = 2.5 eV on Fe and 1.4 eV on Ti)", "program": "dft", "known_error": "On oxides and halides with a U in our tests, it told rightly whether a magnet has a net moment or is an antiferromagnet in 158 of 184, missed measured ordered moments by 0.3 μB on average, and gave an order to 10 of 11 that really have none. Its competing phases and elements may have used any of our builds. Put on one zero, their energies agreed within 0.13 meV per atom in nine of ten, but about one magnetic run in fifty ended in another state."}, "notes": ["The moments are spins alone, and a site's is that within a sphere whose radius is about 0.4 of its atom's shortest bond.", "A label such as O2 counts that element's sites, in the structure's order.", "In our tests on oxides, the gap in r²SCAN with a U missed measured ones by 0.5 eV on average, and was about as often too wide as too narrow."], "caution": "Some of these results are doubtful; see the notes after them.", "values": {"magnetic_order": "antiferromagnetic", "kind_of_order_is_decided_in_this_method": true, "net_moment_μB_per_formula_unit": 0.0, "site_moments_μB": {"Fe": [3.27, -3.27], "O2": [0.04, -0.04]}, "list_of_orders": [{"order": "the ground state's order (spins opposed in none of the Fe–Fe pairs at 3.23 Å, all at 5.07 Å and none at 5.34 Å)", "energy_meV_per_magnetic_atom": -7.4}, {"order": "spins opposed in none of the Fe–Fe pairs at 3.23 Å, half at 5.07 Å and half at 5.34 Å", "energy_meV_per_magnetic_atom": -4.5}, {"order": "spins opposed in all of the Fe–Fe pairs at 3.23 Å, all at 5.07 Å and none at 5.34 Å", "energy_meV_per_magnetic_atom": -3.7}, {"order": "spins opposed in half of the Fe–Fe pairs at 3.23 Å, half at 5.07 Å and all at 5.34 Å", "energy_meV_per_magnetic_atom": -2.7}, {"order": "parallel spins", "energy_meV_per_magnetic_atom": 0}]}, "structure": {"cell": {"a": 5.331, "b": 10.402, "c": 5.334}, "sites": [["Fe", "4c", 0, 0.0875, 0.25], ["Ti", "4c", 0, 0.4348, 0.25], ["O", "4c", 0, 0.2695, 0.25], ["O", "8e", 0.2625, 0, 0]], "relaxed_in": "r²SCAN+U (U = 2.5 eV on Fe and 1.4 eV on Ti)", "starting_structure": "a calculated one from the Materials Project"}, "ground_state": {"method": "r²SCAN+U", "program": "dft", "energy_above_hull_meV_per_atom": 76}, "notes_on_the_results": {"notes": ["By their coarse meshes of k-points, the list's energies can be several meV off.", "The crystal's relaxation began in space group P-1 with 10 atoms in the primitive cell, and ended within 0.03 Å of the higher symmetry of space group Cmcm.", "The crystal lies 76 meV per atom above another structure of this formula, one from the Materials Project in space group P-1.", "Spins are parallel out to 3.23 Å, and opposed in all of the Fe–Fe pairs at 5.06 Å and in none at 5.33 Å. The spins form alternating (100) layers, 2.7 Å apart.", "This is the lowest state found from 15 collinear starts. The list's distances and energies, per Fe, are from rougher runs with fewer k-points, on the structure relaxed from parallel spins. With the two compared states relaxed and with the full k-points, this state lies 7.5 meV per Fe below parallel spins. The list leaves out further states, from −2.2 up.", "The electrons with a U may settle in several states, and this is the lowest that a search found in this cell."]}}